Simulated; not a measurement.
{"formula": "HfO2", "space_group": "Pbca", "property": "point defect", "of": {"defect": "Al on Hf's site"}, "method": {"name": "HSE06 supercell at one k-point, with the atoms relaxed from where r²SCAN left them after a search in PBEsol, and corrected for its size, with r²SCAN's changes of energy in a larger supercell of 192 atoms", "program": "VASP 6.6.1, with our DFT code for the band gap and the permittivities, and pydefect 0.10.1 for the correction", "known_error": "Only two deep acceptors' levels were checked, which were 0.06 and 0.13 eV deeper than measured; those tests had no larger supercell and no relaxation in the hybrid."}, "notes": ["Charges from +3 to −1 were calculated, in a supercell of 96 atoms whose images lie 10.5 Å apart. There, at one mean-value k-point, away from Γ, VASP relaxed 50 defect structures with PBEsol, and then, with r²SCAN, the best at each charge that the defect held. A relaxation stops, often at its first step in the second functional, once it is predicted to gain under 4 meV more in the first or 8 meV in the second, and that gain is counted. One that runs out of steps may have up to 50 meV left. The size correction (after Kumagai and Oba) uses a static permittivity of 19 to 23 by axis.", "The remaining notes are on the crystal's structure and ground state.", "The measured crystal that matches it was made under high pressure, and may be only metastable at normal pressure.", "A real form can lie above another if it is made at high pressure or temperature. DFT can also misrank two forms, as r²SCAN puts rutile above anatase, and hcp Co above bcc.", "The gap in r²SCAN is typically 20 to 30% too narrow, by our tests."], "caution": "Some of these results are doubtful; see the notes after them.", "structure": {"cell": {"a": 5.063, "b": 10.012, "c": 5.23}, "sites": [["Hf", "8c", 0.2453, 0.1155, 0.0351], ["O", "8c", 0.0023, 0.0229, 0.7385], ["O", "8c", 0.1275, 0.7102, 0.3742]], "relaxed_in": "r²SCAN", "starting_structure": "a measured one from the Crystallography Open Database"}, "values": {"host_band_gap_eV": 5.97, "stable_charges": [3, 1, -1], "transition_levels": [{"charges": "+3/+1", "above_valence_band_eV": 0.62, "below_conduction_band_eV": 5.35}, {"charges": "+1/-1", "above_valence_band_eV": 1.48, "below_conduction_band_eV": 4.49}]}, "ground_state": {"method": "r²SCAN", "program": "our DFT code", "energy_above_hull_meV_per_atom": 15, "magnetic_order": "none"}, "notes_on_the_results": {"notes": ["VASP then relaxed the perfect cell and five of the defect's structures in HSE06, on the same lattice. The perfect cell's atoms moved by up to 0.02 Å, which gained 0.02 eV, and the defect's structures were given the same moves beforehand. The valence-band top is the perfect cell's highest level, moved by r²SCAN's step from its k-point to the true top, and the gap of 6.0 eV is HSE06's by our DFT code. These values leave out spin–orbit coupling, which hardly changes the ground state's gap.", "With r²SCAN, VASP also relaxed the states that are stable or nearly so in a larger supercell, of 192 atoms whose images lie 14.2 Å apart, and corrected them likewise. That changed their energies by +0.06 eV at +3, +0.08 eV at +2, −0.03 eV at +1, 0.00 eV at 0 and +0.02 eV at −1. HSE06 wasn't run in that cell, and its energies at those charges are given the same changes.", "As the Fermi level rises through the gap, the defect's charge goes from +3 to +1, then −1. (+3/+1) lies 0.62 eV above the valence-band top and 5.35 eV below the conduction-band bottom. It takes more than one electron at once (negative U), and there the charge +2 lies 0.40 eV higher. (+1/−1) lies 1.48 eV above the valence-band top and 4.49 eV below the conduction-band bottom. It takes more than one electron at once (negative U), and there the charge 0 lies 0.55 eV higher.", "Counting from the valence-band top, the study from r²SCAN's energies, in the same gap, has (+3/+1) at 0.48 eV; (+1/−1) at 1.31 eV.", "At a charge of −1, it has 6 O at 1.88 to 2.34 Å, where Hf had 7 O at 2.04 to 2.21 Å (of which 1 O is now 2.49 Å away). At a charge of +1, it has 5 O at 1.86 to 1.91 Å, where Hf had 7 O at 2.04 to 2.21 Å (of which 2 O are now 2.49 to 2.78 Å away), and lies 0.6 Å off the site, and one O atom has moved 1.2 Å off its site. At a charge of +3, it has 6 O at 1.79 to 2.13 Å, where Hf had 7 O at 2.04 to 2.21 Å (of which 2 O are now 2.86 to 2.96 Å away), and lies 1.0 Å off the site, and one O atom has moved 1.8 Å towards the defect's site.", "The defect's own relaxation in HSE06 gained 0.10 eV at +3, 0.06 eV at +2, 0.03 eV at +1, 0.06 eV at 0 and 0.01 eV at −1.", "This Al has no valence electron left to give once the defect's charge is −1, so at +1 and +3 the further holes are on the host's atoms, some of which may have formed a new bond. Only the nearest neighbours are listed, so longer bonds may be left out.", "In the study in r²SCAN, the last hole at a charge of +3 is bound hardly more deeply, if at all, than one that traps itself in the perfect crystal, which gains 0.63 eV with its self-interaction avoided. So it may belong or pass to the host, and that charge may not be stable. HSE06 often makes so wide a gap too narrow, by a few tenths of an eV or, in the widest, by over 2 eV, so levels may lie further from one edge or both than is given, and one just inside the true gap may be missed.", "The remaining notes are on the crystal's structure and ground state.", "The crystal lies 15 meV per atom above another structure of this formula, a measured one (COD 1528988) in space group P2_1/c."]}, "run_times": {"this_property": ["Our DFT code, r²SCAN single point (24 atoms, 48 k-points): 27 s on 4 vCPUs (AMD EPYC 7R43).", "Our DFT code, HSE06 single point with band energies (24 atoms, 18 k-points, bands at 8 k-points): 4.3 min on 16 vCPUs (Intel Xeon).", "Our DFT code, r²SCAN single point with band energies (24 atoms, 64 k-points, bands at 4 k-points): 20 s on 4 vCPUs (AMD EPYC).", "Our DFT code, r²SCAN DFPT Γ-point phonons, permittivity and Born charges with their ground state (24 atoms, 48 k-points, further k-points of its own for the field's response): 2.5 min on 4 vCPUs (AMD EPYC 9R05).", "pydefect, finite-size charge corrections, 59 runs: 2 to 3 s each on 4 vCPUs, summing to 2.8 min.", "Its runs, timed or not, include those on the perfect crystal, and the semilocal search for the defect's structures."]}}